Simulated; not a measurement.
{"step": "CH3CH2OH* → CH2CH2OH* + H*", "covered_by": "hfac*, 3 in the cell, or 1.9 a nm²", "abbreviations": {"hfac": "hexafluoroacetylacetonate, C5HO2F6"}, "face": "Ir(111)", "about": "Part of a network of reactions for the thermal atomic layer deposition of Ir on itself. The slab was cut from the crystal at rev-vdW-DF2's lattice (a = 3.859 Å), and is 11.1 Å thick, with its lowest 67% of atoms held. In rev-vdW-DF2's tests of this slab with Cl, CO and an adatom, a finer k-mesh than the energies' moved an energy of adsorption by up to 0.02 eV (1.0%), a wider cell (where the site was the same) by 0.05 eV (2.3%), and more held layers by 0.06 eV (2.9%), where the percentages are of those energies' mean size.", "method": "Plane-wave PAW DFT in our DFT code. rev-vdW-DF2 made the structures and vibrations, from starts that learned potentials proposed, and r²SCAN+rVV10, optB88-vdW and RPBE are single points on those structures. optB88-vdW is close kin to rev-vdW-DF2, so their agreement shows little. RPBE has no dispersion, so it binds large fragments too weakly, to the slab and to each other. A star marks what is adsorbed. Energies are electronic, with no zero-point energy unless they say so. PET-MAD ran with D3 dispersion. The slab is Ir150, with its lowest 100 atoms held, in a cell of 1.61 nm² by 30 Å, with a dipole correction. Its k-mesh is 2×2 shifted for structures and 3×3 shifted for energies, which are extrapolated from a Gaussian smearing of 0.2 eV. Each energy had a search for lower electronic states. rev-vdW-DF2's also tested for a magnet, and the other methods have spin only where it found one. In a bond or a structure the slab's atoms are marked (s) and the layer's (l), and z is from the slab's highest atom under the layer alone. Atoms count as bonded within 1.22 times the sum of their covalent radii plus 0.1 Å, and hollows of different stacking aren't told apart. Wavenumbers are with the slab held still, so by the reduced mass the stretch of a bond to one of its atoms is too low, by up to about half where that atom is much the lighter. The layer is held still too, so the stretch of a heavy atom's bond to one of its light atoms can be several times too low. The layer's copies are spectators, and whatever the equation names is added to them. Every structure has that same count, which stay whole on the slab but are arranged anew, and its energy is taken against the layer alone, as its own search arranged it, which needn't be the lowest way. What is added can squeeze the spectators into the rest of a small cell, which can cost more than on a wide face at this coverage. Only a metal atom that is added, bare or in a complex, may bond to spectators, and not if one of its ligands is their like. Any other bond to one counts as another species, and so as another step. Whether such a layer would form, or last at a process's temperature, isn't tested here. Each reactant and product is at its lowest found, in a cell of its own with the whole layer.", "the_layer_alone_in_rev-vdW-DF2": {"copies_by_their_bonds": {"C to 1 Ir (×2); O to 1 Ir (×2)": 3}}, "search": "The learned potential PET-MAD began 18 scans and 40 guesses with the bonds half made, tried tops in 64 further arrangements of the spectators, and refined the lowest. DFT tried 3 of its lowest paths, and a lower one may exist. Moves between sites, of the spectators too, are taken to be faster than the step.", "known_errors": ["Against 15 barriers of small molecules on Ru, Rh, Ir and NiAl, derived from measurements (three are those of functionals that match molecular beams, one of them RPBE), the mean absolute error was 0.41 eV (46% of the mean size) in rev-vdW-DF2, 0.50 (55%) in r²SCAN+rVV10, 0.35 (39%) in optB88-vdW and 0.16 (18%) in RPBE. On average rev-vdW-DF2 put the 7 from the gas 0.56 eV (77%) too low, the 5 splittings on the surface 0.29 eV (31%) too low and the 3 recombinations 0.28 eV (22%) too high. In rev-vdW-DF2, 29 differences between them of over 0.2 eV (0.87 on average) were 58% off, and 86% had the right sign. So rev-vdW-DF2 missed our pass mark (0.2 eV and 25%, with differences under 50% off and 85% right in sign). RPBE met it. Trends between faces are barely tested. No measured case had a halogen, a precursor or a large ligand, or was on Mo or a silicide.", "That check is of clean faces. Among spectators only two values were checked, water's binding among O on Ru and CO's barrier to burning among O on Rh (with 0.44 of a layer, against the measured 0.5), and the mean absolute error was 0.18 eV (20% of the mean size) in rev-vdW-DF2, 0.33 (37%) in r²SCAN+rVV10, 0.18 (21%) in optB88-vdW and 0.27 (30%) in RPBE. These are too few for a pass.", "A lower arrangement may exist. A fragment that is no step's reactant has seldom had such a start.", "Of 161 random states and tops on covered faces, a search twice as long from another seed found one lower by over 0.1 eV for 29 (18%), by 1.12 eV at most, and only a higher one for 25. It found one for 1 of the 2 that had none.", "In 14 random cases with no spin in the narrower cells, VASP's r²SCAN+rVV10 gave the saddles' heights over their two ends within 0.008 eV of this program's on average (1.0% of their mean size), and 0.04 eV at worst."], "outcome": "The top is a saddle that was converged on DFT's forces, with a negative curvature along its mode. DFT relaxations from its two sides gave the structures before and after it. Those could stop at 0.05 eV/Å, so either may be a shelf and no true minimum.", "top_above_the_reactants_eV": {"covered": {"rev-vdW-DF2": 0.69, "r²SCAN+rVV10": 0.63, "optB88-vdW": 0.8, "RPBE": 0.87, "range": "0.24 eV, 32% of their mean size (0.17 eV without RPBE)"}, "clean": {"rev-vdW-DF2": 0.63, "r²SCAN+rVV10": 0.55, "optB88-vdW": 0.74, "RPBE": 0.9}}, "top_above_the_free_molecule_eV": {"covered": {"rev-vdW-DF2": -0.41, "r²SCAN+rVV10": -0.8, "optB88-vdW": -0.41, "RPBE": 1.3, "range": "2.10 eV, 288% of their mean size (0.39 eV without RPBE)", "signs": "differ, but only by RPBE's"}, "clean": {"rev-vdW-DF2": -0.16, "r²SCAN+rVV10": -0.45, "optB88-vdW": -0.08, "RPBE": 0.93}}, "top_above_the_products_eV": {"covered": {"rev-vdW-DF2": 0.64, "r²SCAN+rVV10": 0.79, "optB88-vdW": 0.63, "RPBE": 0.25, "range": "0.54 eV, 94% of their mean size (0.16 eV without RPBE)"}, "clean": {"rev-vdW-DF2": 0.86, "r²SCAN+rVV10": 0.91, "optB88-vdW": 0.91, "RPBE": 0.83}}, "reaction_energy_eV": {"covered": {"rev-vdW-DF2": 0.05, "r²SCAN+rVV10": -0.16, "optB88-vdW": 0.17, "RPBE": 0.62, "range": "0.78 eV, 312% of their mean size (0.33 eV without RPBE)", "signs": "differ"}, "clean": {"rev-vdW-DF2": -0.23, "r²SCAN+rVV10": -0.36, "optB88-vdW": -0.16, "RPBE": 0.07}}, "rise_of_the_top_from_the_clean_face_eV": {"rev-vdW-DF2": -0.25, "r²SCAN+rVV10": -0.35, "optB88-vdW": -0.33, "RPBE": 0.37, "range": "0.72 eV, 222% of their mean size (0.10 eV without RPBE)", "signs": "differ, but only by RPBE's"}, "rates": {"about": "By transition-state theory, at kT/h over the highest in free energy of the top and the two sides, with no tunnelling, diffusion or count of equivalent paths. Where two fragments meet, a constant is per site, and is to be multiplied by both coverages. The adsorbate's atoms vibrate harmonically on a rigid slab, with imaginary modes and those under 50 cm⁻¹ raised to that, which understates the entropy of what is loosely bound. They leave out the layer's own vibrations and the entropy of its arrangements.", "°C": [200, 300, 400], "forward": {"rev-vdW-DF2_zero_point_change_to_the_top_eV": -0.13, "rev-vdW-DF2_prefactor_over_the_top_at_300_°C_per_s": "2.0e+12", "log10_rate_constant_per_s": {"rev-vdW-DF2": [6.3, 7.4, 8.2], "r²SCAN+rVV10": [6.9, 7.9, 8.6], "optB88-vdW": [5.1, 6.4, 7.3], "RPBE": [4.4, 5.8, 6.8], "range": [2.5, 2.1, 1.8], "range_without_RPBE": [1.8, 1.5, 1.3]}}, "backward": {"rev-vdW-DF2_zero_point_change_to_the_top_eV": -0.04, "rev-vdW-DF2_prefactor_over_the_top_at_300_°C_per_s": "1.9e+13", "log10_rate_constant_per_s": {"rev-vdW-DF2": [6.8, 8.0, 8.8], "r²SCAN+rVV10": [5.2, 6.6, 7.7], "optB88-vdW": [6.9, 8.0, 8.9], "RPBE": [11.0, 11.4, 11.8], "range": [5.8, 4.8, 4.1], "range_without_RPBE": [1.7, 1.4, 1.2]}}, "from_the_gas": {"about": "Of an ideal gas that is trapped at every collision, and then either leaves or takes this step, on 15 sites a nm². It assumes a free way to where the path begins, which may be a ready hole in the layer, so the real chance may be orders of magnitude lower.", "collisions_per_site_and_s_at_10_Pa": [12000.0, 11000.0, 10000.0], "log10_chance_per_collision_if_the_way_in_is_free": {"rev-vdW-DF2": [-0.3, -0.9, -1.4], "r²SCAN+rVV10": [0.0, 0.0, 0.0], "optB88-vdW": [-0.3, -0.9, -1.4], "RPBE": [-18.3, -15.9, -14.2], "range": [18.3, 15.9, 14.2], "range_without_RPBE": [0.3, 0.9, 1.4]}}}, "in_rev-vdW-DF2": {"apart": {"CH3CH2OH*": "O to 1 Ir", "CH2CH2OH*": "C to 1 Ir; O to 1 Ir", "H*": "H to 1 Ir"}, "along_the_path": {"before": {"eV_against_the_top_on_the_structures_mesh": -0.69, "parting_C1–H4_Å": 1.11, "bonded": "O to 1 Ir"}, "top": {"eV_against_the_top_on_the_structures_mesh": 0.0, "parting_C1–H4_Å": 1.51, "bonded": "C to 1 Ir; H to 1 Ir; O to 1 Ir"}, "after": {"eV_against_the_top_on_the_structures_mesh": -0.49, "parting_C1–H4_Å": 2.46, "bonded": "C to 1 Ir; H to 3 Ir; O to 1 Ir"}}, "at_the_top": {"bonds_to_the_slab_Å": {"C1–Ir(s)": [2.29], "H4–Ir(s)": [1.64], "O8–Ir(s)": [2.17]}, "own_bonds_Å": {"C1–H2": 1.1, "C1–H3": 1.1, "C1–C5": 1.51, "C5–H6": 1.1, "C5–H7": 1.1, "C5–O8": 1.45, "O8–H9": 0.99}, "bader_charge_e": 0.24, "bader_charges_e": {"C1": -0.11, "H2": 0.08, "H3": 0.07, "H4": 0.07, "C5": 0.45, "H6": 0.06, "H7": 0.05, "O8": -1.03, "H9": 0.62}, "work_function_eV": {"the_layer_alone": 6.14, "with_it": 5.64}, "wavenumbers_cm-1": "798i 96 138 150 243 308 337 399 469 619 757 899 914 1033 1114 1162 1217 1245 1367 1387 1420 1979 2911 2939 2960 3025 3457", "to_the_nearest_spectators_Å": ["H9–O(l) 2.13", "H9–O(l) 2.36", "H2–F(l) 2.81"], "structure_Å": "C1 0.00 0.00 2.35; H2 0.03 -1.09 2.47; H3 0.78 0.41 3.02; H4 0.88 0.81 1.43; C5 -1.32 0.61 2.76; H6 -1.35 1.69 2.54; H7 -1.48 0.45 3.84; O8 -2.40 -0.07 2.08; H9 -3.29 0.22 2.41; Ir(s) 0.29 0.08 0.08; Ir(s) -2.41 0.05 -0.09; O(l) -5.26 -0.37 1.85; O(l) -4.03 2.42 2.01; F(l) -1.56 -3.29 3.18"}}, "notes": ["Some of the clean face's values are from a cell of another width.", "In RPBE the reactant lies above the free molecule at this structure, so barriers and rates from that state mean little there."], "doubts": ["The barrier to getting through the layer from the gas has no estimate here, and may be what limits this step."], "run_times": ["a search for a fragment's layers with the learned potential PET-MAD (234 atoms): 5,997 s on 16 vCPUs (AMD EPYC).", "anneals by molecular dynamics, and relaxations with a learned potential, and not DFT (192 atoms): 169 s on one shared H100.", "relaxations with a learned potential, and not DFT (192 atoms): 3 s on one shared H100.", "rev-vdW-DF2 relaxation of a slab in our DFT code, 4 runs (192 atoms): 476 to 725 s each on 16 vCPUs (AMD EPYC).", "a run of our DFT code that needed more memory, 2 runs (192 atoms): 425 to 481 s each on 16 vCPUs (AMD EPYC).", "a run of our DFT code that needed more memory (192 atoms): 1,212 s on 32 vCPUs (AMD EPYC).", "rev-vdW-DF2 single point on a slab in our DFT code, with a search for lower electronic states (192 atoms): 1,584 s on 60 vCPUs (Intel Xeon).", "a search for a fragment's poses with the learned potential PET-MAD (159 atoms): 1,469 s on 16 vCPUs (Intel Xeon).", "a search for a step's saddles with the learned potential PET-MAD, 2 runs (159 to 201 atoms): 1,812 to 2,416 s each on 16 vCPUs (AMD EPYC).", "a search for a fragment's poses among spectators with the learned potential PET-MAD (201 atoms): 1,674 s on 16 vCPUs (Intel Xeon).", "rev-vdW-DF2 search for a saddle and its ends in our DFT code, with the learned potential PET-MAD choosing the steps (201 atoms): 4,083 s on 16 vCPUs (Intel Xeon).", "rev-vdW-DF2 single point on a slab in our DFT code, with a search for lower electronic states, 2 runs (192 to 201 atoms): 938 to 1,171 s each on 32 vCPUs (AMD EPYC).", "r²SCAN+rVV10 single point on a slab in our DFT code, with a search for lower electronic states (192 atoms): 1,039 s on 16 vCPUs (AMD EPYC).", "optB88-vdW single point on a slab in our DFT code, with a search for lower electronic states (192 atoms): 357 s on 16 vCPUs (AMD EPYC).", "RPBE single point on a slab in our DFT code, with a search for lower electronic states (192 atoms): 304 s on 16 vCPUs (AMD EPYC).", "rev-vdW-DF2 single point on a slab in our DFT code, with a search for lower electronic states (192 atoms): 203 s on 16 vCPUs (AMD EPYC).", "r²SCAN+rVV10 single point on a slab in our DFT code, with a search for lower electronic states (201 atoms): 840 s on 32 vCPUs (Intel Xeon).", "optB88-vdW single point on a slab in our DFT code, with a search for lower electronic states (201 atoms): 199 s on 32 vCPUs (Intel Xeon).", "RPBE single point on a slab in our DFT code, with a search for lower electronic states (201 atoms): 107 s on 32 vCPUs (AMD EPYC).", "rev-vdW-DF2 force constants of an adsorbate by finite differences in our DFT code, 2 runs (201 atoms): 1,655 to 2,370 s each on 16 vCPUs (AMD EPYC, Intel Xeon)."]}